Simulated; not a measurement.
{"formula": "SrMg4Ag5", "space_group": "P4/mmm", "property": "relaxed structure and formation energy", "method": {"name": "r²SCAN", "program": "dft", "known_error": "On alloys and other crystals with few anions or none in our tests, it missed measured formation enthalpies by 0.05 eV per atom and volumes by 1.5% on average. Its competing phases and elements may have used any of our builds. Put on one zero, their energies agreed within 0.13 meV per atom in nine of ten, but about one magnetic run in fifty ended in another state."}, "notes": ["A learned potential took the relaxation's first steps, and DFT finished it. No distortion of lower symmetry was looked for, except any that an order of spins or orbitals brings, so the crystal may be unstable against one.", "The hull is built from a list of measured and predicted phases of these elements, in the same method. Most of those were relaxed by a learned potential and then loosely by DFT, which in a few left the potential's cell as it was.", "In our tests the cohesive energies of 22 transition metals missed by 0.4 eV per atom on average, and a compound carries its elements' errors in proportion.", "The states at the Fermi level are averaged over about 0.1 eV.", "A label such as Mg1 counts that element's sites, in the structure's order.", "The formation energy is relative to fcc Sr (ferromagnetic in r²SCAN, unlike the real metal; the moments lower that metal by about 8 meV per Sr atom), hcp Mg and fcc Ag.", "Our list of phases has no other structure of this formula, so none was compared."], "structure": {"cell": {"a": 3.411, "c": 17.227}, "sites": [["Sr", "1a", 0, 0, 0], ["Mg", "2g", 0, 0, 0.2214], ["Mg", "2g", 0, 0, 0.4078], ["Ag", "1d", 0.5, 0.5, 0.5], ["Ag", "2h", 0.5, 0.5, 0.1351], ["Ag", "2h", 0.5, 0.5, 0.3154]], "relaxed_in": "r²SCAN", "before_relaxation": {"source": "a calculated one from the Alexandria database", "space_group": "P4/mmm", "cell": {"a": 3.465, "c": 17.164}, "sites": [["Sr", "1a", 0, 0, 0], ["Mg", "2g", 0, 0, 0.2218], ["Mg", "2g", 0, 0, 0.4079], ["Ag", "1d", 0.5, 0.5, 0.5], ["Ag", "2h", 0.5, 0.5, 0.1349], ["Ag", "2h", 0.5, 0.5, 0.3156]]}}, "values": {"formation_energy_eV_per_atom": -0.17, "energy_above_hull_meV_per_atom": 57, "cohesive_energy_eV_per_atom": 2.47, "band_gap_eV": 0.0, "states_at_fermi_level_per_eV_per_atom": 0.41, "unenhanced_sommerfeld_coefficient_mJ_per_K2_per_mol_of_atoms": 0.97, "density_g_per_cm3": 6.0, "volume_Å3_per_atom": 20.04, "magnetic_order": "none", "dimensions_of_bonding": 3, "is_polar": false, "nearest_neighbours_Å": {"Mg–Ag": 2.83, "Sr–Ag": 3.35}, "neighbours": {"Sr": "8 Ag at 3.35 Å and 4 Sr at 3.41 Å", "Mg1": "8 Ag (4 at 2.83 and 4 at 2.90 Å) and 1 Mg at 3.21 Å", "Mg2": "8 Ag at 2.89 Å and 2 Mg at 3.18 and 3.21 Å", "Ag1": "8 Mg at 2.89 Å and 6 Ag (2 at 3.18 and 4 at 3.41 Å)", "Ag2": "4 Mg at 2.83 Å, 5 Ag (1 at 3.11 and 4 at 3.41 Å) and 4 Sr at 3.35 Å", "Ag3": "8 Mg (4 at 2.89 and 4 at 2.90 Å) and 6 Ag (1 at 3.11, 1 at 3.18 and 4 at 3.41 Å)"}, "shortest_distances_of_other_pairs_Å": {"Sr–Mg": 3.81}, "lowest_mixture_of_other_formulas": [{"formula": "MgAg", "space_group": "Pm-3m", "share_of_atoms": 0.8, "formation_energy_eV_per_atom": -0.211, "structure_is_from": "the Materials Project"}, {"formula": "SrAg", "space_group": "Pnma", "share_of_atoms": 0.2, "formation_energy_eV_per_atom": -0.289, "structure_is_from": "the Materials Project"}], "energy_above_that_mixture_meV_per_atom": 57}, "notes_on_the_results": {"notes": ["No lower state came from starting with parallel spins."]}, "run_times": {"relaxation_and_ground_state": ["The learned potential PET-MAD, first guess at the structure, which DFT may not use (10 atoms): 13 s on 4 vCPUs (AMD EPYC).", "r²SCAN single point, 5 runs (10 atoms): from 11 s (162 k-points, light settings) to 32 s (162 k-points, spin-polarised, light settings) on 4 vCPUs (Intel Xeon), summing to 1.8 min.", "r²SCAN relaxation (10 atoms, 256 k-points, 5 steps): 8 s on 16 vCPUs (Intel Xeon).", "r²SCAN single point with band energies (10 atoms, 256 k-points, bands at 126 k-points): 7 s on 16 vCPUs (AMD EPYC).", "Together these used 12 vCPU-minutes."]}}